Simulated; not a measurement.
{"formula": "BaSn5", "space_group": "P6/mmm", "property": "optical response and colour of a metal", "method": {"name": "r²SCAN", "program": "dft", "known_error": "In our tests on 21 metals, its reflectance near 633 nm missed the measured one by 4 percentage points in the median, but by 19 to 28 in copper, TiN and AuAl₂, and in an earlier test by 38 in VN."}, "notes": ["The spectrum is that of independent particles, without local fields or spin–orbit coupling. The free electrons' damping isn't calculated, but taken as 0.1 eV. The transitions between bands are smeared by 0.1 eV, and their lifetimes, which would smooth peaks and dips, are left out.", "The lowest plasmon is taken as the first energy at which ε₁ rises through zero with an ε₂ under 2, or under 5 if that zero is sharp. The strongest peak of energy loss can lie far higher. Over 8 eV ε₁ often grazes zero, so the plasmon can be many eV wide, and another zero could have counted. Its energy hasn't been tested against measurement.", "The remaining notes are on the crystal's structure and ground state.", "A real form can lie above another if it is made at high pressure or temperature. DFT can also misrank two forms, as r²SCAN puts rutile above anatase, and hcp Co above bcc.", "r²SCAN puts grey tin, the reference for Sn, about 0.1 eV per atom too far below white tin, the metal (against the real difference in Mehl et al., arXiv:2010.07168). So a metal's formation energy can be about 0.1 eV too high for each Sn atom, as our fit to measured intermetallics also finds, with a wide scatter. That changes its energy above the hull only where elemental Sn is a competing phase."], "caution": "The crystal's structure or ground state is in some doubt; see the notes after the results.", "values": {"unscreened_plasma_energy_of_free_electrons_eV": 6.55, "least_unscreened_plasma_energy_over_polarisations_eV": 3.36, "polarisation_of_plasmon_and_onset": "across c", "lowest_plasmon_eV": 11.92, "interband_onset_eV": null, "reflectance_percent": {"450 nm": 73, "550 nm": 71, "633 nm": 71, "650 nm": 71}, "permittivity_at_633_nm": {"ε1": -11, "ε2": 17}, "interband_ε2": {"0.5 eV": 66, "0.75 eV": 52, "1 eV": 57, "1.25 eV": 37, "1.5 eV": 21, "2 eV": 16, "3 eV": 13, "5 eV": 4.9}, "plasmonic_quality_−ε1/ε2_at_633_nm": 0.65, "colour_CIELAB": {"L*": 87, "a*": 0, "b*": -2, "C*": 2}, "sunlight_absorbed_by_an_opaque_piece_percent": 28, "daylight_through_a_10_nm_film_percent": 16, "width_of_hyperbolic_range_eV": 0.56, "absorption_of_a_small_sphere_in_water_um2_per_um3": {"400 to 700 nm": 8.9, "700 to 1350 nm": 2.7}, "mean_interband_ε2_from_800_to_2500_nm": 46}, "structure": {"cell": {"a": 5.395, "c": 7.233}, "sites": [["Ba", "1a", 0, 0, 0], ["Sn", "1b", 0, 0, 0.5], ["Sn", "4h", "1/3", "2/3", 0.2966]], "relaxed_in": "r²SCAN", "starting_structure": "a calculated one from the Materials Project"}, "ground_state": {"method": "r²SCAN", "program": "dft", "energy_above_hull_meV_per_atom": 69, "magnetic_order": "none"}, "notes_on_the_results": {"notes": ["A reflectance is a flat surface's at normal incidence, and the colour is that of its mirror reflection in daylight. They and ε are means over polarisations. The film is free-standing, and the sunlight is AM1.5G. The sphere is far smaller than the wavelength, and a value for a range is a mean over photon energy.", "The crystal is so anisotropic that the film is calculated from the whole tensor of ε, and not from its mean. The film's value is the daylight that passes through flat grains which are much wider than the wavelength, averaged over all their orientations, for unpolarised light that falls face on. A single crystal 10 nm thick would pass 14 to 20%, depending on its orientation. A film whose grains are far smaller than its thickness would pass 17%, by Bruggeman's effective medium. We haven't tested either model of the grains against a measured film, and grains of a size between them can give a value outside both.", "The free electrons' plasma energy is 6.55 eV (7.7 across c and 3.4 along c). The plasmon is given for light polarised across c, where the crystal conducts best. With the transitions between bands, the lowest plasmon lies at 11.92 eV, where that polarisation's ε₁ rises through zero and ε₂, with the free electrons' part, is 0.24.", "For light polarised across c, the ε₂ of the transitions between bands is already over 1 at 0.3 eV, the lowest energy that is looked at, so no onset is given. A clear window, in which it stays under 1 just above the plasmon, is looked for only where the plasmon lies under 5 eV.", "At 633 nm, by axis, ε is −26 + 16i across c and 19 + 17i along c. Depending on the polarisation, it reflects 82% across c and 48% along c, a contrast of 35 points by the unrounded values.", "The absorption of a small sphere of it in water has no strong, clear peak between 0.5 and 5 eV, but rises to 103 μm² per μm³ by 5 eV. The sphere's plasmon needs ε₁ near −3.5 and a small ε₂.", "From 1.49 eV to 2.05 eV the crystal is hyperbolic: ε₁ is negative for one polarisation and positive for another, and in both larger in size than ε₂. The loss matters least at 1.64 eV, where ε is −37 + 24i across c and 15 + 13i along c. Its lower end is set by the positive ε₁, and just beyond it ε is 12 + 12i along c. Its upper end is set by the positive ε₁, and just beyond it ε is 20 + 21i along c.", "The remaining notes are on the crystal's structure and ground state.", "Another structure of this formula, one built by analogy with a form of BaGe₅, in space group Imma, lies 20 meV per atom below the crystal."]}, "run_times": {"this_property": ["r²SCAN single point with independent-particle optics (6 atoms, 384 k-points, 55 empty bands): 11 min on 4 vCPUs (AMD EPYC)."]}}